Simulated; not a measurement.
{"formula": "Ba2MnTe3", "space_group": "Cmcm", "property": "magnetic ordering temperature, exchange couplings and magnons", "method": {"name": "r²SCAN linear response, with a classical Monte Carlo", "program": "The DFT code and UppASD 6.0.2", "known_error": "On insulators it came within a fifth of the measured ordering temperature for 10 of 16 in our first test, but within a quarter for only 3 of 11 in a second, where it gave 0.5 to 5 times the measured one."}, "notes": ["The spins are turned slightly, with all the electrons free to relax, and the energy is mapped on E = −Σ J e·e over pairs of unit vectors, so a positive J favours parallel spins.", "The magnons are from linear spin-wave theory without anisotropy.", "The response is on a k-mesh of 24 points, with 252 empty bands and a smearing of 0.05 eV.", "The Curie–Weiss temperature is much rougher than an ordering temperature, and can have the wrong sign where couplings compete.", "A coupling's neighbours are the number of such pairs that an atom of its first site has, on average.", "With the same couplings, quantum spins S would have mean-field and Curie–Weiss temperatures (S + 1)/S times as large as these classical ones.", "For Cr, Mn, Fe and Ni, r²SCAN's couplings are about 1.1 to 1.7 times too strong (judging by Alaei et al., arXiv:2504.15764). Classical spins order too low, which partly hides that in the temperature.", "The values leave out spin–orbit coupling.", "The remaining notes are on the crystal's structure and ground state.", "Without a U, the gap in r²SCAN+rVV10 of a compound with moments on an open d shell can be several times too narrow.", "With spin–orbit coupling a gap in r²SCAN+rVV10 is usually too narrow, so it needn't be nearer the real one than the gap without.", "r²SCAN+rVV10 can choose the wrong magnetic order, or give one to a crystal that really has none."], "caution": "Some of these results are doubtful; see the notes after them.", "values": {"neel_temperature_K": null, "mean_field_temperature_K": 116, "curie_weiss_temperature_K": -136, "model_keeps_the_order": true, "magnon_bandwidth_meV": 13, "fastest_magnon_speed_km_per_s": 9.2, "slowest_magnon_speed_km_per_s": 0.42, "mean_spins_with_what_they_induce_μB": {"Mn": 4.93}, "chief_couplings": [{"pair": "Mn–Mn", "distance_Å": 4.7, "neighbours": 2, "spins": "opposed", "J_meV": -13.4}, {"pair": "Mn–Mn", "distance_Å": 6.69, "neighbours": 2, "spins": "parallel", "J_meV": -0.6}, {"pair": "Mn–Mn", "distance_Å": 7.77, "neighbours": 4, "spins": "half opposed", "J_meV": -0.46}, {"pair": "Mn–Mn", "distance_Å": 8.18, "neighbours": 4, "spins": "opposed", "J_meV": -1.2}]}, "structure": {"cell": {"a": 4.697, "b": 14.818, "c": 13.189}, "sites": [["Ba", "4a", 0, 0, 0], ["Ba", "4c", 0, 0.2514, 0.25], ["Mn", "4c", 0, 0.5385, 0.25], ["Te", "4c", 0, 0.9327, 0.25], ["Te", "8f", 0, 0.3495, 0.5876]], "relaxed_in": "r²SCAN+rVV10", "starting_structure": "a calculated one from the Open Quantum Materials Database"}, "ground_state": {"method": "r²SCAN+rVV10", "program": "dft", "energy_above_hull_meV_per_atom": 57, "magnetic_order": "antiferromagnetic"}, "notes_on_the_results": {"notes": ["In this calculation it is an insulator.", "All of one atom's couplings add up to: Mn +30.2 meV. In such a sum each counts as positive where it favours this order. The model fades them out between 7 and 14 Å, and each sum is of the faded ones, though the chief couplings are given whole. In the model, parallel spins lie 33 meV per spin above this order, with the structure held.", "This order isn't quite stable in the model, but cooling it in UppASD finds nothing that is lower by a thousandth of its energy.", "In a classical Monte Carlo (UppASD) it orders at 28 K, against 116 K in mean field. In one direction the order has next to no stiffness, so the Monte Carlo's figure depends much on the shape of the sample that was simulated, and isn't given as a value.", "The remaining notes are on the crystal's structure and ground state.", "The crystal lies 57 meV per atom above another structure of this formula, a measured one (COD 7221357) in space group Pnma.", "The ground state's band edges weren't searched for again with spin–orbit coupling, so its gap with that may be too wide."]}, "run_times": {"this_property": ["r²SCAN single point (24 atoms, 20 k-points, spin-polarised, light settings): 20 s on 16 vCPUs (AMD EPYC).", "r²SCAN single point with exchange couplings (24 atoms, 24 k-points, spin-polarised): 4.5 min on 32 vCPUs (AMD EPYC).", "UppASD, classical Heisenberg Monte Carlo temperature scan with the model's ground state and spin waves (4 spins and 88 couplings per cell, supercells of some thousands of spins): 24 s on 16 vCPUs (AMD EPYC).", "Together these used 2.6 vCPU-hours."]}}